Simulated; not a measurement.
{"formula": "Ba2Ag(PO4)2", "space_group": "C2/m", "property": "altermagnetism and spin splitting", "method": {"name": "r²SCAN", "program": "dft", "known_error": "Its classing of a given order agreed with a second analysis for all 137 antiferromagnets in our tests, so it is as sure as the calculated order and structure."}, "notes": ["The remaining notes are on the crystal's structure and ground state.", "r²SCAN can choose the wrong magnetic order, or give one to a crystal that really has none."], "caution": "The crystal's structure or ground state is in some doubt; see the notes after the results.", "structure": {"cell": {"a": 12.289, "b": 5.302, "c": 6.878, "beta": 104.54}, "sites": [["Ag", "2a", 0, 0, 0], ["Ba", "4i", 0.3281, 0, 0.2878], ["P", "4i", 0.3589, 0, 0.7936], ["O", "4i", 0.242, 0, 0.6457], ["O", "4i", 0.4514, 0, 0.6829], ["O", "8j", 0.1348, 0.2649, 0.067]], "relaxed_in": "r²SCAN", "starting_structure": "a calculated one, made by putting other elements into a structure from the Materials Project or the Crystallography Open Database and relaxing it with the learned potential PET-OMat"}, "values": {"is_altermagnet": false, "largest_spin_moment_within_a_sphere_μB": 0.44}, "ground_state": {"method": "r²SCAN", "program": "dft", "energy_above_hull_meV_per_atom": 0, "magnetic_order": "antiferromagnetic"}, "notes_on_the_results": {"notes": ["In the calculated order, spins are opposed in all of the Ag–Ag pairs at 5.30 Å and in half at 6.69 Å. The real crystal's pattern can be another.", "It isn't an altermagnet, since a translation takes one spin's atoms to the other's, which makes the two spins' bands the same at every k-point. None of the orders that were searched is one.", "The remaining notes are on the crystal's structure and ground state.", "Without a U, the gap in r²SCAN of a compound with moments on an open d shell can be several times too narrow."]}}